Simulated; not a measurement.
{"formula": "Ba3SrIrO6", "space_group": "R-3c", "property": "band gap", "method": {"name": "HSE06, without phonons or spin–orbit coupling", "program": "The DFT code (and the DFT code for the ground state's spin–orbit coupling)", "known_error": "In our one test on a magnet of a 4d or 5d metal HSE06's gap was about 2 eV wider than the measured one, and in 44 magnetic insulators of 3d metals it missed by 0.7 eV on average."}, "notes": ["HSE06 with spin–orbit coupling isn't set up here for magnets.", "Spin–orbit coupling, which is left out, may change this gap.", "An atomic sphere holds only a third to three quarters of a 4d or 5d ion's spin.", "The remaining notes are on the crystal's structure and ground state.", "The ground state's two gaps alone don't show whether spin–orbit coupling has inverted the bands.", "The magnetic orders were compared without spin–orbit coupling, which is strong on Ir, and can change which is lowest.", "r²SCAN can choose the wrong magnetic order, or give one to a crystal that really has none."], "caution": "Some of these results are doubtful; see the notes after them.", "values": {"band_gap_eV": 1.38, "gap_type": "direct", "valence_top_at": "Γ", "conduction_bottom_at": "Γ", "least_direct_gap_eV": 1.38, "band_gap_with_spin_orbit_eV": null, "sizes_of_the_largest_moments_within_atomic_spheres_μB": {"Ir": 0.52}}, "structure": {"cell": {"a": 10.271, "c": 12.127}, "sites": [["Ba", "18e", 0.3638, 0, 0.25], ["Sr", "6a", 0, 0, 0.25], ["Ir", "6b", 0, 0, 0], ["O", "36f", 0.0198, 0.1721, 0.4]], "relaxed_in": "r²SCAN", "starting_structure": "a guess, made by putting other elements into another crystal's structure, and relaxing or resizing it with learned potentials"}, "ground_state": {"method": "r²SCAN", "program": "The DFT code, and the DFT code for spin–orbit coupling, in r²SCAN's locally collinear form", "energy_above_hull_meV_per_atom": 0, "band_gap_eV": 0.17, "band_gap_with_spin_orbit_eV": 0.33, "magnetic_order": "ferromagnetic", "kind_of_order_is_decided_in_this_method": false}, "notes_on_the_results": {"notes": ["Both edges belong to the minority spin.", "HSE06 can hold up moments and open a false gap in a compound of a 4d or 5d metal that is really a metal, as many ruthenates and molybdates are.", "The remaining notes are on the crystal's structure and ground state.", "The magnetic order is undecided, since the lowest states are too close to rank with confidence.", "A distortion to a lower symmetry strains the crystal by up to 0.7% and shifts atoms by up to 0.04 Å, which is averaged out in the structure that is given.", "Spin–orbit coupling takes the ground state's largest spin moment from 0.48 to 0.12 μB.", "The two runs' gaps are 0.33 eV with the coupling and 0.19 eV without it. The gap with the coupling is given as it stands, so its difference from the ground state's own gap includes the change of PAW data. With the coupling, single spins ended up to 70° from their starting order and axis, so its changes include that.", "With spin–orbit coupling, Ir's spin density can point many ways within each atom, and r²SCAN has no unique form for that. The run with it takes the locally collinear form, which follows the spin's direction at each point. The gap and Ir's spin can depend strongly on that choice, and on the code. The projected form, which is the DFT code's default and takes only the spin along one axis, tends to give narrower gaps, and the multicollinear form wider ones. None is known to be the most accurate."]}, "run_times": {"this_property": ["HSE06 single point with band energies, 2 runs (22 atoms, 16 k-points, spin-polarised): 92 s (bands at 2 k-points) and 1.8 min (bands at 5 k-points) on 16 vCPUs (AMD EPYC)."]}}